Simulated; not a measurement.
{"formula": "ZrOsGe", "space_group": "P-62m", "property": "optical response and colour of a metal", "method": {"name": "r²SCAN", "program": "dft", "known_error": "In our tests on 21 metals, its reflectance near 633 nm missed the measured one by 4 percentage points in the median, but by 19 to 28 in copper, TiN and AuAl₂, and in an earlier test by 38 in VN."}, "notes": ["The spectrum is that of independent particles, without local fields or spin–orbit coupling. The free electrons' damping isn't calculated, but taken as 0.1 eV. The transitions between bands are smeared by 0.1 eV, and their lifetimes, which would smooth peaks and dips, are left out.", "A reflectance is a flat surface's at normal incidence, and the colour is that of its mirror reflection in daylight. They and ε are means over polarisations. The film is free-standing and has that mean ε, and the sunlight is AM1.5G. The sphere is far smaller than the wavelength, and a value for a range is a mean over photon energy. The dip is the lowest clear local minimum from 390 to 750 nm, and its place is only rough.", "The lowest plasmon is taken as the first energy at which ε₁ rises through zero with an ε₂ under 2, or under 5 if that zero is sharp. The strongest peak of energy loss can lie far higher. Over 8 eV ε₁ often grazes zero, so the plasmon can be many eV wide, and another zero could have counted. Its energy hasn't been tested against measurement.", "The remaining notes are on the crystal's structure and ground state.", "A real form can lie above another if it is made at high pressure or temperature. DFT can also misrank two forms, as r²SCAN puts rutile above anatase, and hcp Co above bcc."], "values": {"unscreened_plasma_energy_of_free_electrons_eV": 4.04, "least_unscreened_plasma_energy_over_polarisations_eV": 2.33, "polarisation_of_plasmon_and_onset": "along c", "lowest_plasmon_eV": 20.94, "interband_onset_eV": null, "reflectance_percent": {"450 nm": 53, "550 nm": 50, "633 nm": 47, "650 nm": 45}, "permittivity_at_633_nm": {"ε1": 14, "ε2": 17}, "dip_in_reflectance": {"wavelength_nm": 690, "reflectance_percent": 43}, "interband_ε2": {"0.5 eV": 22, "0.75 eV": 35, "1 eV": 22, "1.25 eV": 21, "1.5 eV": 18, "2 eV": 18, "3 eV": 21, "5 eV": 10}, "colour_CIELAB": {"L*": 76, "a*": -1, "b*": -3, "C*": 3}, "sunlight_absorbed_by_an_opaque_piece_percent": 47, "daylight_through_a_10_nm_film_percent": 21, "width_of_hyperbolic_range_eV": 0.17, "absorption_of_a_small_sphere_in_water_um2_per_um3": {"400 to 700 nm": 9.5, "700 to 1350 nm": 5.6}, "mean_interband_ε2_from_800_to_2500_nm": 24}, "structure": {"cell": {"a": 6.729, "c": 3.814}, "sites": [["Zr", "3f", 0.4162, 0, 0], ["Os", "3g", 0.7553, 0, 0.5], ["Ge", "1a", 0, 0, 0], ["Ge", "2d", "1/3", "2/3", 0.5]], "relaxed_in": "r²SCAN", "starting_structure": "a calculated one from the Materials Project"}, "ground_state": {"method": "r²SCAN", "program": "dft", "energy_above_hull_meV_per_atom": 21, "magnetic_order": "none"}, "notes_on_the_results": {"notes": ["The free electrons' plasma energy is 4.04 eV (2.3 across c and 6.2 along c). The plasmon is given for light polarised along c, where the crystal conducts best. That polarisation's ε₁ first rises through zero at 1.55 eV, but with an ε₂ of 14 that is too damped to count as a plasmon. The lowest zero that is sharp, or has little loss, is the plasmon at 20.94 eV.", "Up to 8 eV, the mean ε₂ of the transitions between bands has local peaks of 35 at 0.8 eV and 24 at 2.8 eV. For light polarised along c, the ε₂ of the transitions between bands is already over 1 at 0.3 eV, the lowest energy that is looked at, so no onset is given. A clear window, in which it stays under 1 just above the plasmon, is looked for only where the plasmon lies under 5 eV.", "Between 0.5 and 5 eV, a small sphere of it in water absorbs with its most prominent peak at 1.70 eV, where its cross-section for each volume is 7.9 μm² per μm³ and ε is 2.3 + 13i for the polarisation that absorbs most. By 5 eV that cross-section has risen further, to 46. The sphere's plasmon needs ε₁ near −3.5 and a small ε₂.", "From 0.51 eV to 0.68 eV the crystal is hyperbolic: ε₁ is negative for one polarisation and positive for another, and in both larger in size than ε₂. The loss matters least at 0.60 eV, where ε is 29 + 27i across c and −76 + 47i along c. Its lower end is set by the positive ε₁, and just beyond it ε is 23 + 24i across c. Its upper end is set by the positive ε₁, and just beyond it ε is 32 + 32i across c.", "The remaining notes are on the crystal's structure and ground state.", "The crystal lies 21 meV per atom above another structure of this formula, one built by analogy with a form of ZrRuGe, in space group Ima2."]}, "run_times": {"this_property": ["r²SCAN single point with independent-particle optics (9 atoms, 588 k-points, 75 empty bands): 74 min on 4 vCPUs (AMD EPYC)."]}}